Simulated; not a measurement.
{"material": "amorphous C₆₀H₄₀ at 1.812 g/cm³", "nominal_atomic_percent": {"C": 60.0, "H": 40.0}, "how_its_cells_were_made": "Learned potentials (NEPs) cooled 6 melts of about 140 atoms (starting temperature 4000 K) at 8.8 to 140 K/ps, at the stated density. Of several coolings of each, the amorphous one of lowest energy was annealed by the learned potential PET-MAD. The amorphous ones were 6 from NEP89. VASP, in r²SCAN+rVV10 without spin, then relaxed each glass's atoms at 0 K. Springs hindered gas molecules from forming while it was hot. The density is an input. So fast a quench leaves far more dangling bonds than a real film has, and the composition may really crystallise or unmix.", "remarks": ["Some of these results are doubtful; see the notes after them."], "cell": "Number 4 of 6. One cell's values scatter about the glass's.", "atoms_in_the_cell": {"C": 84, "H": 56}, "structure": {"method": "A learned potential's quench, last relaxed in r²SCAN+rVV10 by our DFT code.", "cubic_cell_side_angstrom": 9.92, "positions_angstrom": {"C": [[3.28, 1.27, 4.7], [7.47, 8.27, 5.78], [8.74, 1.93, 1.58], [9.1, 4.91, 0.79], [7.74, 5.0, 0.59], [7.18, 3.23, 3.12], [7.85, 1.5, 7.83], [6.65, 1.63, 0.3], [3.86, 8.52, 0.13], [5.63, 0.52, 8.82], [2.01, 7.26, 1.02], [7.09, 0.81, 8.94], [4.19, 6.28, 4.5], [5.16, 4.79, 6.2], [7.01, 8.55, 1.45], [6.98, 6.16, 0.79], [0.59, 6.69, 4.6], [9.8, 0.93, 1.5], [2.07, 2.12, 4.62], [0.93, 9.89, 4.22], [9.85, 8.41, 1.4], [4.05, 4.39, 7.13], [9.67, 9.13, 4.43], [2.09, 9.31, 3.89], [4.22, 6.13, 0.67], [3.34, 5.21, 7.89], [9.6, 2.09, 4.25], [1.93, 9.73, 0.99], [0.88, 1.42, 4.36], [7.77, 9.67, 1.54], [4.39, 3.34, 1.36], [1.3, 8.47, 1.14], [4.74, 5.04, 4.78], [3.24, 9.79, 0.49], [7.66, 7.29, 1.26], [3.38, 2.22, 1.22], [0.82, 3.23, 7.4], [6.69, 7.32, 7.86], [4.39, 4.39, 2.43], [9.48, 3.48, 4.29], [5.5, 9.24, 6.77], [5.65, 6.21, 0.01], [7.41, 1.18, 1.51], [9.83, 6.04, 1.14], [3.27, 0.23, 3.64], [5.71, 7.33, 8.93], [9.86, 4.44, 7.62], [4.86, 8.37, 9.02], [7.81, 5.36, 3.93], [1.32, 6.06, 1.09], [7.32, 9.22, 4.79], [3.37, 7.35, 0.61], [7.74, 6.42, 7.79], [0.47, 5.5, 5.32], [1.95, 3.5, 4.78], [3.73, 7.17, 5.57], [8.17, 4.08, 3.88], [6.51, 8.24, 6.8], [5.2, 0.09, 5.68], [4.91, 4.11, 3.74], [2.04, 2.21, 1.53], [9.1, 7.23, 1.34], [9.68, 5.45, 6.54], [5.97, 9.65, 4.45], [8.46, 9.8, 4.32], [3.94, 1.08, 0.58], [4.25, 6.75, 3.12], [8.72, 6.46, 6.76], [7.09, 2.65, 7.26], [7.8, 1.94, 2.74], [4.83, 9.49, 8.04], [0.33, 9.34, 7.89], [1.27, 1.03, 1.35], [9.68, 7.78, 4.93], [1.22, 2.59, 8.7], [9.18, 9.61, 1.49], [8.64, 7.52, 5.84], [1.29, 8.17, 7.83], [4.15, 1.09, 5.72], [8.34, 1.33, 4.03], [5.25, 1.14, 0.02], [0.73, 4.17, 4.7], [4.25, 5.69, 2.09], [5.81, 2.95, 3.84]], "H": [[5.97, 0.5, 3.69], [5.17, 7.38, 3.01], [5.64, 5.69, 6.57], [6.87, 5.66, 3.46], [2.13, 8.24, 3.77], [4.15, 9.53, 3.6], [3.47, 7.47, 2.9], [4.46, 7.22, 6.39], [3.7, 5.36, 0.1], [7.65, 3.16, 6.47], [0.55, 0.15, 7.12], [5.35, 2.85, 1.46], [3.54, 6.27, 7.96], [6.94, 3.79, 2.21], [3.81, 9.86, 7.93], [0.36, 2.23, 9.27], [6.15, 2.28, 6.84], [1.73, 3.54, 6.91], [2.51, 4.85, 8.47], [5.54, 8.76, 3.95], [1.89, 1.75, 8.56], [1.73, 3.32, 9.34], [2.8, 4.08, 5.1], [1.3, 7.75, 6.82], [6.77, 2.69, 0.15], [4.02, 1.65, 6.65], [3.77, 3.34, 7.13], [5.35, 2.11, 3.32], [8.89, 4.11, 8.0], [5.93, 8.61, 1.42], [1.83, 5.11, 0.98], [0.34, 2.5, 6.74], [8.38, 6.15, 4.35], [8.8, 2.82, 1.01], [2.82, 6.77, 6.01], [7.64, 9.83, 9.23], [5.97, 2.64, 4.86], [8.06, 0.77, 7.04], [6.82, 3.4, 8.01], [5.7, 5.3, 9.33], [8.81, 1.81, 8.22], [1.16, 6.67, 3.68], [4.46, 3.8, 0.37], [0.37, 9.84, 8.86], [9.67, 4.05, 0.49], [7.65, 1.68, 4.8], [0.37, 5.02, 8.46], [3.53, 8.18, 5.24], [9.22, 9.0, 7.75], [2.3, 8.47, 8.06], [1.0, 7.37, 8.52], [1.55, 3.08, 1.95], [5.93, 4.03, 6.18], [3.19, 0.69, 2.67], [7.83, 5.65, 8.52], [7.25, 4.18, 0.1]]}}, "density": {"method": "It's an input.", "g_per_cm3": 1.81}, "pressure": {"method": "The static pressure at that density, in r²SCAN+rVV10 by our DFT code.", "known_error": "It was within 1.5 GPa of VASP's in 19 films. It depends on the quench, and isn't a prediction of a deposited film's stress.", "gpa": 7.7}, "thermal_conductivity": {"method": "Calculated by the harmonic theory of Allen and Feldman, in r²SCAN+rVV10 without spin, by our plane-wave PAW DFT code. That relaxed the cell's atoms again at its volume, to 0.003 eV/Å, and found its force constants by perturbation theory, at 500 eV and the k-point (¼, ¼, ¼). They were interpolated to 4×4×4 wavevectors. The long-ranged forces of the Born charges are left out in this cell, where the filled and empty levels at that k-point, which may be a defect's, lie within 0.5 eV, and the levels there are smeared by 0.05 eV. A mode's diffusivity sums its couplings to the others by the heat flux, and we gave that sum's delta function a Gaussian's standard deviation of 2.6 meV, which is four spacings of the lower half of the modes. The modes have Bose–Einstein statistics, and the structure is frozen at every temperature. Anharmonicity, the long free paths of sound waves, any electrons' heat and a film's interfaces are left out.", "known_error": "It failed its check, and can read far too low. For 17 films of silicon nitride, silicon and carbon at room temperature, it gave a median 0.7 of the measured value, and 0.4 to 1.0 for eight in ten. It told them apart no better than one constant does. Hydrogenated silicon came out at a third of the measured value, and a bulk diamond-like carbon at under a tenth. Three carbon films read 0.8 to 1.5 at room temperature, and 0.4 to 0.9 at 100 K.", "at_300_k_w_per_m_k": 0.984, "along_x_y_and_z_at_300_k_w_per_m_k": [1.28, 1.05, 0.618], "by_temperature_w_per_m_k": {"100 K": 0.354, "150 K": 0.546, "200 K": 0.716, "250 K": 0.861, "300 K": 0.984, "400 K": 1.17, "500 K": 1.3, "600 K": 1.39}}, "notes_on_the_results": {"remarks": ["The cells together hold free molecules, which a real film might lose: 1 C2H6."]}, "run_times": ["r²SCAN+rVV10 relaxation, perturbation theory and Allen–Feldman sums in our DFT code (140 atoms): 611 s on 16 vCPUs (AMD EPYC)."]}